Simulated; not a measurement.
{"formula": "Pb3Zr2TiO9", "space_group": "Cm", "property": "surface energy and band edges", "of": {"face": "(1 1 0)", "terminations": ["2 O, with 3 Pb at 0.30 Å beneath it as cut", "O, with Ti at 1.82 Å beneath it as cut"]}, "method": {"name": "r²SCAN on a slab", "program": "dft"}, "notes": ["The cut parts a slightly buckled plane of atoms, and a face that ends in the whole plane can have very different values.", "The cut breaks 3.9 Zr–O (2.02 Å), 2.0 Pb–O (2.42 Å) and 2.0 Ti–O (2.38 Å) bonds per nm², besides 13.8 Pb–O (2.76 to 3.08 Å) contacts, for the two new faces together.", "The slab's two sides differ, so its energy and stress are their means, and any pair of numbers is in the order of the terminations.", "The slab is bare and stoichiometric. A learned potential (PET-OMat) chose its cut and starting positions, from which r²SCAN relaxed it, with its middle held.", "The values leave out spin–orbit coupling.", "The remaining notes are on the crystal's structure and ground state.", "In a wide-gap oxide of Ti, V, Nb, Ta, Mo or W, the gap in r²SCAN is typically 0 to 15% below the measured edge of absorption, by our tests.", "With spin–orbit coupling a gap in r²SCAN is usually too narrow, so it needn't be nearer the real one than the gap without."], "caution": "Some of these results are doubtful; see the notes after them.", "values": {"mean_surface_energy_J_per_m2": null, "ionisation_energy_eV": null, "electron_affinity_eV": null}, "structure": {"cell": {"a": 5.96, "b": 5.84, "c": 12.179, "beta": 90.65}, "sites": [["Pb", "2a", 0, 0, 0], ["Pb", "2a", 0.0036, 0, 0.3425], ["Pb", "2a", 0.0024, 0, 0.6864], ["Zr", "2a", 0.4472, 0, 0.1843], ["Zr", "2a", 0.4486, 0, 0.5276], ["Ti", "2a", 0.4715, 0, 0.8564], ["O", "2a", 0.3997, 0, 0.0159], ["O", "2a", 0.403, 0, 0.7053], ["O", "2a", 0.4046, 0, 0.3602], ["O", "4b", 0.1586, 0.2517, 0.8633], ["O", "4b", 0.1656, 0.2363, 0.1965], ["O", "4b", 0.1679, 0.2369, 0.5393]], "relaxed_in": "r²SCAN", "starting_structure": "a calculated one from the Materials Project", "slab": {"atoms": 45, "thickness_A": 12.5, "surface_cell": {"a": 4.17, "b": 12.18, "gamma": 89.5}}}, "ground_state": {"method": "r²SCAN", "program": "dft", "energy_above_hull_meV_per_atom": 32, "magnetic_order": "none"}, "notes_on_the_results": {"notes": ["More than 3.5 Å below the face, neighbouring atoms move 0.5 Å against each other as the slab relaxes, so it may no longer be a piece of this crystal. So its figures are unreliable, and none is given as a value."], "on_the_method": {"known_error": "None applies, since it gives no value."}}, "run_times": {"this_property": ["The learned potential PET-OMat, first guess at the structure, which DFT may not use (15 atoms): 15 s on 4 vCPUs (AMD EPYC).", "The learned potential PET-OMat, screening and relaxations of candidate slabs, 5 runs (at most 128 atoms): from 2.5 min (1 face) to 10 min (12 faces) on 16 vCPUs, summing to 23 min.", "r²SCAN single point, 27 runs: from 12 s (30 atoms, 36 k-points) to 18 min (150 atoms, 35 k-points, cell with vacuum) on 16 vCPUs, summing to 75 min.", "r²SCAN single point, 5 runs: from 20 s (15 atoms, 70 k-points) to 31 s (30 atoms, 32 k-points) on 4 vCPUs (AMD EPYC), summing to 1.9 min.", "r²SCAN relaxation in a fixed cell (45 atoms, 8 k-points, cell with vacuum, 8 steps): 48 s on 16 vCPUs (AMD EPYC).", "r²SCAN single point with band energies (15 atoms, 36 k-points, bands at 1 k-point): 11 s on 4 vCPUs (AMD EPYC).", "HSE06 single point with band energies (15 atoms, 36 k-points, bands at 3 k-points): 28 s on 16 vCPUs (AMD EPYC).", "Together these used 27 vCPU-hours.", "These runs were for 10 cuts of its faces together."]}}